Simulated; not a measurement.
{"formula": "U2Ir3Si5", "space_group": "Ibam", "property": "Mössbauer parameters", "of": {"nucleus": "193Ir"}, "method": {"name": "r²SCAN", "program": "dft", "known_error": "These runs use the DFT code's usual PAW data, as the ground state did."}, "notes": ["The hyperfine field rests on the calculated magnetic order, leaves out its orbital and dipolar parts, which can be as large, and isn't given as a value. It has hardly been tested at this nucleus, and may be several times off.", "Spin–orbit coupling is left out, which can move the gradients at and beside U and Ir. In our tests it moved some heavy elements' by next to nothing, and Bi's in Bi₂Se₃ by over half.", "The gradients are those of the magnetic state, whose order, uneven filling of the orbitals or slight distortion can give a site a gradient or an asymmetry that the structure's symmetry forbids.", "The remaining notes are on the crystal's structure and ground state.", "A partly filled 5f shell has several states in r²SCAN, and a calculation can end in one that is up to 0.1 eV per atom above the lowest, with another gap and another ranking of the magnetic orders. In our tests, r²SCAN's volumes for metals with moments on uranium ran from 4% too small to 7% too large.", "DFT can miss strong correlation in the 5f bands of uranium, so the real states at the Fermi level may be quite different.", "r²SCAN can give a metal moments that are too large, or that the real one lacks, and can choose the wrong order."], "caution": "The crystal's structure or ground state is in some doubt; see the notes after the results.", "values": {"sites": {"Ir1": {"isomer_shift_mm_per_s": -0.16, "quadrupole_splitting_mm_per_s": 3.97, "Vzz_1e21_V_per_m2": 23.4, "asymmetry": 0.8, "Vzz_axis": "along c", "contact_hyperfine_field_T": null}, "Ir2": {"isomer_shift_mm_per_s": 0.95, "quadrupole_splitting_mm_per_s": -1.07, "Vzz_1e21_V_per_m2": -6.88, "asymmetry": 0.25, "Vzz_axis": "at 31° to its shortest bond (to Si)", "contact_hyperfine_field_T": null}}, "mean_isomer_shift_mm_per_s": 0.58}, "structure": {"cell": {"a": 9.923, "b": 11.421, "c": 5.923}, "sites": [["U", "8j", 0.2264, 0.3678, 0], ["Ir", "4a", 0, 0, 0.25], ["Ir", "8j", 0.1139, 0.6403, 0], ["Si", "4b", 0.5, 0, 0.25], ["Si", "8g", 0, 0.2265, 0.25], ["Si", "8j", 0.1532, 0.1065, 0]], "relaxed_in": "r²SCAN", "starting_structure": "a calculated one from the Open Quantum Materials Database"}, "ground_state": {"method": "r²SCAN", "program": "dft", "energy_above_hull_meV_per_atom": 0, "magnetic_order": "antiferromagnetic"}, "notes_on_the_results": {"notes": ["The parameters are for atoms at rest. Velocities are for the γ ray of 73 keV. The splitting has the sign of eQVzz, for the ground level's tabulated quadrupole moment Q of +751 mb (Stone, IAEA, INDC(NDS)-0833, 2021). A site's number counts its element's sites in the structure's order.", "At Ir1 the calculation gives a contact hyperfine field of zero.", "At Ir2 the calculation gives a contact hyperfine field of size 8.1 T.", "By Löwdin's projections in the DFT code, Ir1's d orbitals hold 8.03 electrons, and dxy + dx²−y² − (dxz + dyz)/2 − dz² is +0.11, with z along the axis of Vzz; Ir2's d orbitals hold 8.03 electrons, and dxy + dx²−y² − (dxz + dyz)/2 − dz² is 0.00, with z along the axis of Vzz. These counts move charge from anions to cations, so they compare only between sites with like neighbours, and to about 0.03 electron. A positive imbalance makes Vzz more positive, but uneven p orbitals, which aren't counted, often outweigh it.", "The isomer shift is against Ir metal, from the density at the nucleus by a straight line that is fitted to the measured shifts of 7 sites. So few sites make the known error itself unsure, and five of them are complex ions, which we calculated in salts of our own choice.", "The remaining notes are on the crystal's structure and ground state.", "The ground state's moments on uranium are the spins alone, without the orbital moments that spin–orbit coupling brings. The real moments on uranium, and their order, may be quite different, and in many such metals they vanish.", "Against the structure on which the magnetic orders were first compared, the lowest one's relaxation strains the crystal by up to 1.3% and shifts atoms by up to 0.06 Å."]}, "run_times": {"this_property": ["r²SCAN single point with electric field gradients (20 atoms, 576 k-points, spin-polarised): 8.4 min on 16 vCPUs (Intel Xeon).", "r²SCAN single point with electric field gradients on a coarser k-mesh as a check (20 atoms, 288 k-points, spin-polarised): 5.0 min on 16 vCPUs (Intel Xeon).", "r²SCAN single point (20 atoms, 288 k-points, spin-polarised): 12 min on 16 vCPUs (AMD EPYC).", "Together these used 6.7 vCPU-hours."]}}